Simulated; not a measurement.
{"formula": "InMoOF2", "space_group": "P4/mmm", "property": "dielectric response", "method": {"name": "r²SCAN+U (U = 2.7 eV on Mo) finite displacements for the vibrations and the Born charges, by forces and Berry phases, and HSE06 perturbation theory for the electronic permittivity, at 0 K, in its magnetic order", "program": "dft", "known_error": "In our tests of this method on magnetic insulators in which HSE06 gave a value, most of them with a U, the electronic permittivity was typically 5% from the measured one (12 crystals, whose mean errors reached 10%), and the static one typically 7% (15, many measured at room temperature, whose mean errors reached 21%), but no tested crystal had a moment on a 4d or 5d metal."}, "notes": ["Perturbation theory here doesn't take r²SCAN with spin, so the electronic permittivity is HSE06's, on the same structure.", "The indices and the reflectance, at normal incidence, hold well below the gap and above the vibrations, and the polarisability is by Clausius and Mossotti's relation. A single permittivity is a mean over directions, and the single index and the reflectance follow from the mean electronic permittivity. The principal indices are listed lowest first, and the birefringence is their spread.", "Tensors have x along a and y in the plane of a and b, and a Born tensor is that of the atom at its site's listed position, with a row for each direction of the field.", "The listed frequencies are harmonic, at Γ and transverse, with each degenerate set given once, and a negative one is imaginary. Stability away from Γ wasn't calculated.", "The remaining notes are on the crystal's structure and ground state.", "The gap in r²SCAN+U may be too narrow, but a U on Mo or W can also open a gap in a crystal that is really a metal.", "r²SCAN+U can choose the wrong magnetic order, or give one to a crystal that really has none."], "caution": "Some of these results are doubtful; see the notes after them.", "values": {"static_permittivity": null, "electronic_permittivity": 5.48, "ionic_permittivity": null, "refractive_index": 2.34, "principal_refractive_indices": [2.165, 2.165, 2.657], "birefringence": 0.491, "reflectance_below_the_gap": 0.161, "electronic_polarisability_Å3_per_formula_unit": 10.7, "static_permittivity_tensor": null, "electronic_permittivity_tensor": [[4.69, 0, 0], [0, 4.69, 0], [0, 0, 7.06]], "born_charges_e": [{"site": "In", "mean": 2.27, "tensor": [[2.6, 0, 0], [0, 2.6, 0], [0, 0, 1.63]]}, {"site": "Mo", "mean": 4.18, "tensor": [[3.37, 0, 0], [0, 3.37, 0], [0, 0, 5.8]]}, {"site": "O", "mean": -3.13, "tensor": [[-2.28, 0, 0], [0, -2.28, 0], [0, 0, -4.82]]}, {"site": "F", "mean": -1.67, "tensor": [[-2.39, 0, 0], [0, -1.3, 0], [0, 0, -1.31]]}], "infrared_active_frequencies_cm-1": [-67, 100, 167, 206, 225, 428, 497], "permittivity_that_each_adds": null, "other_optical_frequencies_cm-1": [213], "highest_polar_longitudinal_frequency_cm-1": 651}, "structure": {"cell": {"a": 4.263, "c": 4.103}, "sites": [["In", "1a", 0, 0, 0], ["Mo", "1d", 0.5, 0.5, 0.5], ["O", "1c", 0.5, 0.5, 0], ["F", "2e", 0, 0.5, 0.5]], "relaxed_in": "r²SCAN+U (U = 2.7 eV on Mo)", "starting_structure": "a calculated one from the Alexandria database"}, "ground_state": {"method": "r²SCAN+U", "program": "dft", "energy_above_hull_meV_per_atom": 251, "magnetic_order": "antiferromagnetic"}, "notes_on_the_results": {"notes": ["The static permittivity is too unsure to count as a result. A vibration at Γ is imaginary, at 67i cm⁻¹, so in r²SCAN+U the crystal would distort, unless zero-point motion or heat holds it. The ions' response holds only at a minimum. Moving the atoms along the vibration at 67i cm⁻¹ would lower the space group to Amm2 or Pmm2, or further, depending on how its components are combined. From the electrons and the real vibrations alone, the static permittivity would be 10.1 in the plane of a and b and 17.2 along c, with a mean of 12.5. That leaves out a polar vibration that came out imaginary or at zero, so a real crystal's value may be far higher for a field along that vibration's dipole.", "The lowest optical vibration's kinetic energy is 52% In, 20% O, 16% Mo and 12% F, and the highest one's 85% O and 15% Mo.", "Where the gap without exact exchange is narrow or closed, as it is here, HSE06's electronic permittivity can be far off.", "The structure's symmetry forbids piezoelectricity.", "For comparison, the crystal was relaxed again and calculated wholly in PBEsol, with a U of 4.38 eV on Mo. Its volume there is 1.5% smaller. Its gap on the k-mesh is then 0.90 eV. That gives a mean electronic permittivity of 5.84 and no firm static one, with the lowest vibration at 57i cm⁻¹. That relaxation, and any run in PBEsol with phonons or Berry phases, count in this record's times, but not in its values.", "The remaining notes are on the crystal's structure and ground state.", "The lowest calculated mixture of competing phases rests on the fitted energy of Mo, with which that metal's compounds are usually off by 0.1 eV for each of its atoms, and seldom by over 0.3. Alloys and other metal-rich compounds of Mo are left out in r²SCAN+U, and one of them might lower the mixture."]}, "run_times": {"this_property": ["r²SCAN+U finite-difference Γ-point phonons with their ground state (10 atoms, 144 k-points, spin-polarised): 1.9 min on 16 vCPUs (Intel Xeon).", "r²SCAN+U single point with Berry-phase polarisation, 5 runs (10 atoms, 7×7×7 k-mesh, spin-polarised): 24 to 70 s each on 4 vCPUs (Intel Xeon), summing to 4.3 min.", "r²SCAN+U single point with Berry-phase polarisation, 4 runs (10 atoms, 7×7×7 k-mesh, spin-polarised): 22 to 37 s each on 16 vCPUs (Intel Xeon), summing to 2.0 min.", "HSE06 single point (10 atoms, 75 k-points, spin-polarised): 47 s on 16 vCPUs (Intel Xeon).", "HSE06 DFPT permittivity and Born charges with their ground state (10 atoms, 75 k-points, 6×6×6 k-mesh for the field's response in a reduced basis, 1,024-point k-mesh for the sum of the electric susceptibility, 2×2×2 k-mesh for the exact exchange in that response, spin-polarised): 79 min on 32 vCPUs (Intel Xeon).", "PBEsol+U single point (10 atoms, 75 k-points, spin-polarised): 7 s on 4 vCPUs (AMD EPYC).", "PBEsol+U relaxation (10 atoms, 75 k-points, spin-polarised, 6 steps): 11 s on 4 vCPUs (AMD EPYC).", "PBEsol+U relaxation (10 atoms, 7×7×7 k-mesh, spin-polarised, 2 steps): 8 s on 16 vCPUs (AMD EPYC).", "PBEsol+U single point with band energies (10 atoms, 7×7×7 k-mesh, bands at 96 k-points, spin-polarised): 12 s on 16 vCPUs (AMD EPYC).", "PBEsol+U single point with band energies, 2 runs (10 atoms, 7×7×7 k-mesh, spin-polarised): 13 s (bands at 18 k-points) and 18 s (bands at 24 k-points) on 4 vCPUs (AMD EPYC).", "PBEsol+U DFPT Γ-point phonons, permittivity and Born charges with their ground state (10 atoms, 144 k-points, further k-points of its own for the field's response, spin-polarised): 53 s on 16 vCPUs (Intel Xeon).", "Together these used 44 vCPU-hours."]}}